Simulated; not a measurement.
{"formula": "Ca2Nb2O7", "space_group": "P2_1", "property": "surface energy and band edges", "of": {"face": "(1 0 0)", "termination": "O, with Nb at 0.12 Å, O at 0.26 Å and NbO at 0.45 Å beneath it as cut"}, "method": {"name": "r²SCAN on a slab, with HSE06 for the band edges that are marked so", "program": "dft", "known_error": "In our tests on ten faces, ionisation energies were on average 0.4 eV off in HSE06 and 0.8 in r²SCAN, and up to 1.1 and 1.7 too low (MgO), and seven faces' affinities 0.3 and 0.4 eV off on average, and up to 0.9 and 1.2; the surface energy is untested."}, "notes": ["Those differ slightly, which adds to the error of any difference between the runs, and can by itself fail a check.", "The cut breaks 10.9 Ca–O (2.34 to 2.75 Å) and 8.1 Nb–O (1.98 to 2.24 Å) bonds per nm², for the two new faces together.", "The slab is bare and stoichiometric. A learned potential (PET-OMat) chose its cut and starting positions, from which r²SCAN relaxed it, with its middle held. A reconstruction may have been missed.", "The remaining notes are on the crystal's structure and ground state.", "In a wide-gap oxide of Ti, V, Nb, Ta, Mo or W, the gap in r²SCAN is typically 0 to 15% below the measured edge of absorption, by our tests."], "caution": "Some of these results are doubtful; see the notes after them.", "values": {"surface_energy_J_per_m2": 1.08, "ionisation_energy_eV": 6.66, "electron_affinity_eV": 3.06, "ionisation_energy_hse06_eV": 7.35, "electron_affinity_hse06_eV": 2.75, "gap_at_face_eV": 3.6, "tensile_surface_stress_averaged_over_directions_N_per_m": 0.9, "outer_atoms_move_out_from_slab_middle_A": {"O": 0.48}}, "structure": {"cell": {"a": 7.677, "b": 5.484, "c": 13.432, "beta": 98.31}, "sites": [["Ca", "2a", 0.1398, 0, 0.0661], ["Ca", "2a", 0.23, 0.4196, 0.4144], ["Ca", "2a", 0.2829, 0.9034, 0.6233], ["Ca", "2a", 0.3581, 0.4278, 0.8982], ["Nb", "2a", 0.0323, 0.4177, 0.616], ["Nb", "2a", 0.0784, 0.9368, 0.823], ["Nb", "2a", 0.4119, 0.4411, 0.1742], ["Nb", "2a", 0.4739, 0.9171, 0.382], ["O", "2a", 0.0163, 0.0981, 0.6807], ["O", "2a", 0.05, 0.6866, 0.52], ["O", "2a", 0.0731, 0.206, 0.9047], ["O", "2a", 0.1171, 0.611, 0.7244], ["O", "2a", 0.1358, 0.716, 0.9269], ["O", "2a", 0.1729, 0.3327, 0.1941], ["O", "2a", 0.2225, 0.9837, 0.3899], ["O", "2a", 0.2716, 0.3151, 0.5873], ["O", "2a", 0.3269, 0.0067, 0.8022], ["O", "2a", 0.3664, 0.7328, 0.1149], ["O", "2a", 0.4128, 0.2374, 0.0617], ["O", "2a", 0.4277, 0.5947, 0.3215], ["O", "2a", 0.4608, 0.6849, 0.5213], ["O", "2a", 0.4964, 0.608, 0.7274]], "relaxed_in": "r²SCAN", "starting_structure": "a calculated one from the Materials Project", "slab": {"atoms": 132, "thickness_A": 22.8, "surface_cell": {"a": 5.48, "b": 13.43, "gamma": 90.0}}}, "ground_state": {"method": "r²SCAN", "program": "dft", "energy_above_hull_meV_per_atom": 0, "magnetic_order": "none"}, "notes_on_the_results": {"notes": ["Relaxing moves O atoms by up to 1.6 Å, so the values are of a face that has rearranged, and may no longer end as it was cut.", "Another cut of this face gives 1.08 J/m²."]}, "run_times": {"this_property": ["The learned potential PET-OMat, first guess at the structure, which DFT may not use (44 atoms): 15 s on 4 vCPUs (AMD EPYC).", "The learned potential PET-OMat, screening and relaxations of candidate slabs, 4 runs: from 3.1 min (at most 128 atoms, 1 face) to 12 min (at most 200 atoms, 7 faces) on 16 vCPUs (AMD EPYC), summing to 27 min.", "r²SCAN relaxation in a fixed cell, 10 runs (cell with vacuum): from 31 s (44 atoms, 9 k-points, 6 steps) to 2.7 min (132 atoms, 6 k-points, 9 steps) on 16 vCPUs, summing to 17 min.", "r²SCAN single point, 17 runs: from 18 s (88 atoms, 3 k-points, cell with vacuum) to 1.7 min (132 atoms, 8 k-points, cell with vacuum) on 16 vCPUs, summing to 15 min.", "r²SCAN single point (44 atoms, 6 k-points, cell with vacuum): 71 s on 4 vCPUs (Intel Xeon).", "r²SCAN single point with band energies, 6 runs: from 17 s (44 atoms, 18 k-points, bands at 1 k-point) to 4.3 min (132 atoms, 8 k-points, bands at 18 k-points, cell with vacuum) on 16 vCPUs (AMD EPYC), summing to 17 min.", "r²SCAN single point with band energies (44 atoms, 12 k-points, bands at 1 k-point): 54 s on 4 vCPUs (Intel Xeon).", "HSE06 single point (44 atoms, 12 k-points): 48 s on 16 vCPUs (AMD EPYC).", "HSE06 single point, 2 runs (cell with vacuum): 6.8 min (44 atoms, 6 k-points) and 37 min (88 atoms, 3 k-points) on 16 vCPUs.", "HSE06 single point, 3 runs (88 atoms, 3 k-points, cell with vacuum): 12 to 16 min each on 32 vCPUs (AMD EPYC), summing to 44 min.", "Together these used 56 vCPU-hours.", "These runs were for 5 cuts of its faces together."]}}